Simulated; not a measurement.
{"formula": "SrAl4O7", "space_group": "Pmn2_1", "property": "spontaneous polarisation and its reversal", "method": {"name": "r²SCAN, by the Berry phase along a path from a relaxed non-polar structure, at 0 K", "program": "The DFT code, with our own scripts for that structure, the path, the branch and the barrier", "known_error": "In our tests on 22 ferroelectric phases, the polarisation at 0 K was typically 28% from the one measured at finite temperature and usually too high, by half or more in all five with barriers under 5 meV per atom. At worst it was 6.6 times the measured one in SrBi₂Ta₂O₉ and 3.5 times in Sn₂P₂S₆, or 1.9 and 2.3 times other published values, which we took up only after seeing those misses. No measurement tests the barrier or the field."}, "notes": ["The polarisation is the change from the reference, a non-polar structure halfway to the reversed crystal, on the one branch that the Berry phase follows over 8 points of a path from there to the crystal, which are interpolated and not relaxed. It is the charge that this route carries, and one that moves other atoms, or turns whole molecules, can give another size or the opposite sign.", "The reference was relaxed with its symmetry held, and is given with its own axes, origin and order of sites.", "The shifts of the crystal's sites run from the reference to the crystal, and are measured from the mean of the O atoms.", "The ideal field comes from the path's steepest slope of the energy against the polarisation, with the whole crystal turning over at once. Real crystals switch at far lower fields, by moving the walls between domains, if they don't break down first.", "Of six far references that were found, DFT was given only the two that a learned potential, PET-OMat, chose after relaxing each itself. No value here is the potential's.", "References were sought only in the crystal's primitive cell. An antipolar order that needs a larger cell wasn't tried, and could lie far lower, even below the crystal.", "The remaining notes are on the crystal's structure and ground state.", "The gap in r²SCAN is typically 20 to 30% too narrow, by our tests."], "caution": "Some of these results are doubtful; see the notes after them.", "structure": {"cell": {"a": 12.759, "b": 5.13, "c": 4.879}, "sites": [["Sr", "2a", 0, 0.1382, 0], ["Al", "4b", 0.1186, 0.6739, 0.4429], ["Al", "4b", 0.249, 0.1751, 0.4315], ["O", "2a", 0, 0.794, 0.327], ["O", "4b", 0.1312, 0.7431, 0.7907], ["O", "4b", 0.1349, 0.3459, 0.3608], ["O", "4b", 0.2235, 0.8589, 0.2882]], "relaxed_in": "r²SCAN", "starting_structure": "a calculated one from the Alexandria database"}, "values": {"spontaneous_polarisation_μC_per_cm2": 91.7, "switching_barrier_upper_bound_meV_per_atom": 69.8, "polar_well_depth_upper_bound_meV_per_atom": -10.3, "ideal_switching_field_upper_bound_MV_per_cm": 32.5, "its_components_along_the_axes_μC_per_cm2": {"c": 91.7}, "quanta_between_branches_μC_per_cm2": {"c": 24.5}, "shifts_along_the_polarisation_Å": {"Sr": 0.9, "Al1": 0.62, "Al2": 0.57, "O1": 0.06, "O2": -0.12, "O3": 0.22, "O4": -0.13}, "reference_band_gap_eV": 4.95, "reference_energy_above_the_crystal_meV_per_atom": -10.3, "reference_structure": {"space_group": "Pmmn", "origin_choice": 2, "cell": {"a": 3.73, "b": 13.251, "c": 5.473}, "sites": [["Sr", "2a", 0.25, 0.25, 0.1318], ["Al", "4e", 0.25, 0.5126, 0.8147], ["Al", "4e", 0.25, 0.6336, 0.3521], ["O", "2b", 0.25, 0.75, 0.1944], ["O", "4e", 0.25, 0.1085, 0.6755], ["O", "4e", 0.25, 0.5124, 0.1509], ["O", "4e", 0.25, 0.6327, 0.6809]]}}, "ground_state": {"method": "r²SCAN", "program": "dft", "energy_above_hull_meV_per_atom": 81, "magnetic_order": "none"}, "notes_on_the_results": {"notes": ["Barrier to reversal: at most 69.8 meV per atom, which is the rise out of the reference, since that lies lower. The crystal needs only 59.6 meV per atom, or less, to fall into it, over a hump at 44% of the way. The points between the two are interpolated and not relaxed, and another route could be easier.", "The path has a gap at every point that was calculated.", "Another reference, in space group Pmmn, lies 78.3 meV per atom above the crystal. Its unrelaxed path's barrier is 102 meV per atom. By that route the polarisation would be 6.2 μC/cm² along −c, since other atoms end in other places, and so more or less charge is carried across the crystal.", "Another reference, in space group I4/mmm, lies 33.5 meV per atom above the crystal. Its unrelaxed path's barrier is 154 meV per atom. It gives the same polarisation.", "Another reference, in space group P2/c, lies 136 meV per atom above the crystal. Its unrelaxed path's barrier is 380 meV per atom. By that route the polarisation would be 30.7 μC/cm² along −c, since other atoms end in other places, and so more or less charge is carried across the crystal.", "The search went on to far references, which take a large shear, or a shift of over 1.2 Å for some atom or 0.56 Å as a root mean square. Their paths' values are printed only for comparison, since a real crystal may well not switch by so long a route.", "A far one, in space group P2/m, lies 476 meV per atom above the crystal. Its unrelaxed path's barrier is 678 meV per atom, and it carries 6.2 μC/cm².", "The reference lies below the crystal, so the crystal is at best metastable.", "The remaining notes are on the crystal's structure and ground state.", "Another structure of this formula, a measured one (COD 9007445) in space group C2/c, lies 68 meV per atom below the crystal."]}, "run_times": {"this_property": ["r²SCAN relaxation, 9 runs (24 atoms): from 7 s (40 k-points, 2 steps) to 26 s (32 k-points, 21 steps) on 16 vCPUs (AMD EPYC), summing to 2.0 min.", "r²SCAN relaxation (24 atoms, 36 k-points, 2 steps): 9 s on 4 vCPUs (AMD EPYC).", "r²SCAN single point, 4 runs: from 10 s (12 atoms, 400 k-points) to 23 s (24 atoms, 140 k-points) on 4 vCPUs (AMD EPYC), summing to 69 s.", "r²SCAN single point, 3 runs (24 atoms): from 8 s (120 k-points) to 15 s (126 k-points) on 16 vCPUs (AMD EPYC), summing to 35 s.", "r²SCAN single point with band energies, 5 runs (24 atoms): from 8 s (40 k-points, bands at 20 k-points) to 15 s (36 k-points, bands at 71 k-points) on 16 vCPUs (AMD EPYC), summing to 61 s.", "r²SCAN single point with band energies, 6 runs: from 6 s (12 atoms, 72 k-points, bands at 7 k-points) to 18 s (24 atoms, 40 k-points, bands at 21 k-points) on 4 vCPUs (AMD EPYC), summing to 76 s.", "r²SCAN single point with Berry-phase polarisation, 41 runs (24 atoms): from 39 s (70 k-points) to 94 s (98 k-points) on 4 vCPUs (AMD EPYC), summing to 46 min.", "r²SCAN single point with Berry-phase polarisation (24 atoms, 75 k-points): 34 s on 16 vCPUs (AMD EPYC).", "The learned potential PET-OMat, screening of polarisation-switching paths (24 atoms, 6 paths): 28 s on 4 vCPUs (Intel Xeon).", "Together these used 4.4 vCPU-hours."]}}